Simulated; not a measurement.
{"formula": "SrYF5", "space_group": "C2/c", "property": "point defect", "of": {"defect": "interstitial H"}, "method": {"name": "DD-RSH-CAM supercell at one k-point, with the atoms held where r²SCAN left them after a search in PBEsol, and corrected for its size", "program": "VASP 6.6.1, with our DFT code for the band gap and the permittivities, and pydefect 0.10.1 for the correction", "known_error": "Hydrogen's levels were 0.13 eV from measured ones on average in eight semiconductors, though in wide gaps it came out deep where a shallow state is also seen."}, "notes": ["Charges from +1 to −1 were calculated, in a supercell of 56 atoms whose images lie 9.8 Å apart. There, at one mean-value k-point, away from Γ, VASP relaxed eleven defect structures with PBEsol, and then, with r²SCAN, the best at each charge that the defect held. A relaxation stops, often at its first step in the second functional, once it is predicted to gain under 4 meV more in the first or 8 meV in the second, and that gain is counted. One that runs out of steps may have up to 50 meV left. The size correction (after Kumagai and Oba) uses a static permittivity of 8 to 32 by axis.", "Only its likeliest places were calculated, so a lower one may have been missed. Only the nearest neighbours are listed, so longer bonds may be left out.", "In our tests on seven alkali halides, DD-RSH-CAM's gap was within 0.45 eV of the measured one in five, and 0.8 and 1.3 eV too wide in the two fluorides. So this gap may be too wide, and levels may lie nearer one edge or both than is given.", "The remaining notes are on the crystal's structure and ground state.", "The gap of a halide in r²SCAN is typically 25 to 35% too narrow, by our tests."], "caution": "Some of these results are doubtful; see the notes after them.", "values": {"host_band_gap_eV": 13.18, "stable_charges": [1, -1], "transition_levels": [{"charges": "+1/-1", "above_valence_band_eV": 9.03, "below_conduction_band_eV": 4.15}]}, "structure": {"cell": {"a": 4.289, "b": 15.66, "c": 5.673, "beta": 93.2}, "sites": [["Sr", "4e", 0, 0.1766, 0.25], ["Y", "4e", 0, 0.4239, 0.25], ["F", "4e", 0, 0.8757, 0.25], ["F", "8f", 0.0081, 0.3106, 0.0007], ["F", "8f", 0.2354, 0.4617, 0.6028]], "relaxed_in": "r²SCAN", "starting_structure": "a calculated one, made by putting other elements into a structure from the Materials Project or the Crystallography Open Database and relaxing it with the learned potential PET-OMat"}, "ground_state": {"method": "r²SCAN", "program": "our DFT code", "energy_above_hull_meV_per_atom": 16, "magnetic_order": "none"}, "notes_on_the_results": {"notes": ["VASP then ran DD-RSH-CAM on three of the defect's structures and on the perfect cell, with the atoms held. Those are the states that were stable in r²SCAN or might become so, and the hybrid hasn't tested any other charge. The valence-band top is the perfect cell's highest level, moved by r²SCAN's step from its k-point to the true top, and the gap of 13.2 eV is DD-RSH-CAM's by our DFT code. DD-RSH-CAM's share of exact exchange falls from 100% at short range to 42% at long range, which is the inverse of the crystal's electronic permittivity, and is half way between at 0.3 Å.", "As the Fermi level rises through the gap, the defect's charge goes from +1 to −1. (+1/−1) lies 9.03 eV above the valence-band top and 4.15 eV below the conduction-band bottom. It takes more than one electron at once (negative U), and there the charge 0 lies 1.11 eV higher.", "Counting from the valence-band top, the study from r²SCAN's energies, in HSE06's gap of 9.5 eV, has (+1/−1) at 6.20 eV. That puts (+1/−1) 3.28 eV below HSE06's conduction-band bottom.", "At a charge of +1, it has 2 F at 1.14 Å. At a charge of −1, it has 2 Y at 2.01 to 2.25 Å, 4 F at 2.26 to 2.45 Å and 1 Sr at 2.35 Å.", "At a charge of +1, DD-RSH-CAM leaves a force of 0.9 eV/Å, net of any in the perfect cell, on an atom, so that state might gain up to some tenths of an eV by relaxing."]}, "run_times": {"this_property": ["Our DFT code, r²SCAN DFPT permittivity and Born charges with their ground state (14 atoms, 48 k-points, further k-points of its own for the field's response): 10 s on 16 vCPUs (AMD EPYC).", "Our DFT code, RPA@r²SCAN dielectric matrix at one q-point with its ground state (14 atoms, 6 k-points, 793 empty bands, 150 eV screening cutoff): 17 s on 16 vCPUs (AMD EPYC).", "Our DFT code, DD-RSH-CAM single point (14 atoms, 36 k-points): 30 s on 16 vCPUs (AMD EPYC).", "Our DFT code, DD-RSH-CAM's screened stand-in single point with band energies (14 atoms, 36 k-points, bands at 3 k-points): 50 s on 16 vCPUs (AMD EPYC).", "Our DFT code, r²SCAN single point (14 atoms, 48 k-points): 7 s on 4 vCPUs (AMD EPYC).", "Our DFT code, HSE06 single point with band energies (14 atoms, 36 k-points, bands at 3 k-points): 39 s on 16 vCPUs (AMD EPYC).", "Our DFT code, r²SCAN single point with band energies (14 atoms, 108 k-points, bands at 4 k-points): 11 s on 4 vCPUs (AMD EPYC).", "Our DFT code, r²SCAN DFPT Γ-point phonons, permittivity and Born charges with their ground state (14 atoms, 48 k-points, further k-points of its own for the field's response): 29 s on 16 vCPUs (AMD EPYC).", "pydefect, finite-size charge corrections, 13 runs: 2 to 3 s each on 4 vCPUs, summing to 28 s.", "Its runs, timed or not, include those on the perfect crystal, and the semilocal search for the defect's structures."]}}